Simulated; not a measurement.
{"material": "amorphous Si₄₂N₃₂H₂₆ at 2.024 g/cm³", "family": "covalent amorphous films", "design": {"base": "Si", "second": "H", "second_percent": 26, "third": "N", "third_percent": 32, "fourth": null, "fourth_percent": 0, "packing": 79}, "nominal_atomic_percent": {"H": 26.0, "N": 32.0, "Si": 42.0}, "method": "One cell of this glass, which learned potentials quenched from the melt and DFT then relaxed. One cell's values scatter about the glass's. Springs hindered gas molecules from forming while it was hot, and where there is Si they also hinder any O from bonding to C or H. The density is an input. So fast a quench leaves far more dangling bonds than a real film has, and the composition may really crystallise or unmix. VASP then calculated the cells in r²SCAN+rVV10 at one k-point, without spin. A cell counts as relaxed if no force is over 0.15 eV/Å. A learned potential proposes how the ions follow a strain or a field, and directions in which it slides are pinned. That can leave one cell's modulus a fifth too high. The moduli are Voigt's averages, an upper bound. Neighbours are counted within 0.4 Å of the sum of their covalent radii but not across four-membered rings, and their means are over the atoms other than hydrogen. The mean bond length averages each kind of bond's median, and leaves out bonds to hydrogen. The formation energy is from the elements' crystals and molecules, whose runs had their own cutoff and k-meshes, with no correction. The electrons' responses are plain r²SCAN's. The spectrum is of independent electrons on a finer mesh, with the empty bands raised by HSE06's shift. The index is at 633 nm, from ε∞ in a finite field, with that spectrum's dispersion. A defect's absorption can pull a cell's index below √ε∞.", "check_against_measurements": {"summary": "Against measurements on deposited films, at their measured densities, this method's mean error, and its root-mean-square error in a change, were: Young's modulus 15% high and 31% (9 cases, and 4 with no value); index 31% high and 76% (10 cases, and 7 with no value); dielectric constant κ 4% low and 23% (13 cases, and 1 with no value). Over amorphous materials of all sorts, they were 1% high and 2% for 50 bond lengths, and 1% high and 13% for 53 coordination numbers. The index did no better than predicting no change. No formation energy or thermal conductivity was compared.", "properties": {"Young's modulus": {"bar": "missed, with an error in a change of 31%, against a bar of 22% and 143% for predicting no change", "least_change_taken_as_resolved": "37%"}, "dielectric constant κ": {"bar": "missed, with an error in a change of 23%, against a bar of 15% and 40% for predicting no change", "least_change_taken_as_resolved": "27%"}, "mean bond length": {"bar": "missed, with an error in a change of 2.7% among films, against a bar of 2% and 22% for predicting no change", "least_change_taken_as_resolved": "4%"}, "mean coordination number": {"bar": "missed, with an error in a change of 13% (15% among films), against a bar of 10% and 69% for predicting no change", "least_change_taken_as_resolved": "17%"}}, "failed": {"refractive index": "an error in a change of 76%, against a bar of 3.5% and 18% for predicting no change"}}, "atoms_in_the_cell": {"H": 32, "N": 40, "Si": 52}, "density_g_per_cm3": 2.024, "youngs_modulus_gpa": 89.756, "mean_coordination": 3.587, "mean_bond_length_angstrom": 1.901, "formation_energy_ev_per_atom": -0.529, "pressure_gpa": -1.614, "bulk_modulus_gpa": 58.352, "shear_modulus_gpa": 36.086, "hse06_gap_between_levels_at_gamma_ev": 0.357, "failures": ["It gave no response to a field. Its ε∞ was very uneven or far too large, as a level in the gap can make it, and is left out."], "structure_from_the_learned_potential": {"cubic_cell_side_angstrom": 11.898, "positions_angstrom": {"H": [[9.52, 1.304, 0.099], [4.618, 2.438, 9.195], [5.486, 1.406, 2.62], [3.853, 2.113, 6.825], [0.807, 0.205, 10.865], [7.743, 9.046, 5.308], [8.402, 10.459, 8.324], [1.197, 6.87, 8.518], [8.443, 10.663, 0.925], [9.209, 10.096, 11.041], [7.855, 3.265, 9.945], [5.119, 10.742, 4.553], [7.317, 7.108, 8.08], [1.136, 3.025, 5.339], [7.661, 2.911, 2.784], [7.555, 3.996, 5.453], [8.062, 11.216, 5.452], [0.913, 3.158, 8.127], [11.68, 10.009, 9.146], [0.99, 1.404, 6.012], [6.709, 11.264, 10.996], [11.599, 5.443, 9.138], [9.617, 11.094, 3.853], [4.351, 1.617, 11.066], [1.684, 8.552, 4.03], [10.737, 9.086, 5.105], [7.454, 4.74, 7.409], [7.926, 1.737, 4.412], [4.92, 10.931, 6.978], [1.217, 5.525, 4.319], [5.447, 5.216, 6.822], [8.755, 2.272, 6.577]], "N": [[9.641, 9.245, 10.698], [9.619, 8.379, 1.458], [8.948, 11.653, 5.684], [2.443, 11.464, 6.038], [2.614, 3.195, 1.269], [10.495, 4.861, 4.457], [5.279, 4.983, 3.141], [0.531, 3.379, 3.023], [0.055, 6.797, 6.129], [2.988, 4.298, 4.247], [9.824, 3.925, 11.641], [4.928, 2.096, 2.131], [7.299, 9.312, 2.787], [9.408, 10.454, 8.211], [0.102, 2.011, 0.644], [9.781, 5.656, 1.667], [9.272, 6.38, 6.537], [7.63, 4.791, 4.832], [0.569, 11.637, 3.975], [10.382, 9.113, 6.059], [9.98, 10.559, 3.065], [2.326, 5.149, 6.929], [10.551, 7.781, 8.518], [8.763, 7.071, 3.861], [0.497, 4.84, 0.492], [11.43, 11.719, 6.606], [10.714, 6.738, 11.19], [9.045, 5.498, 9.293], [0.196, 11.017, 1.159], [3.207, 2.873, 6.682], [2.608, 1.471, 3.586], [5.051, 4.31, 0.532], [10.556, 1.903, 4.674], [7.647, 5.149, 11.886], [6.08, 7.243, 4.544], [9.842, 3.084, 2.144], [2.65, 0.547, 0.786], [11.485, 7.214, 3.263], [7.324, 3.518, 2.05], [5.088, 4.99, 5.892]], "Si": [[8.639, 4.352, 1.326], [10.341, 9.389, 9.154], [9.045, 5.72, 4.951], [7.452, 8.191, 4.141], [1.853, 3.023, 4.074], [3.497, 10.51, 7.116], [11.732, 0.751, 5.169], [5.982, 5.578, 11.688], [9.014, 1.462, 5.368], [5.744, 9.497, 1.896], [10.513, 6.37, 9.512], [4.888, 7.545, 0.801], [10.777, 3.332, 3.562], [4.225, 7.335, 8.953], [11.7, 10.627, 2.801], [10.318, 2.412, 0.644], [0.615, 9.413, 0.512], [11.802, 6.055, 4.538], [10.783, 5.352, 0.317], [9.887, 7.083, 2.564], [4.357, 7.716, 4.636], [2.289, 3.689, 7.923], [3.454, 4.055, 11.867], [3.72, 0.296, 11.281], [1.192, 0.13, 7.19], [6.084, 5.492, 4.56], [2.095, 9.388, 10.589], [0.844, 8.344, 2.8], [3.507, 4.361, 5.873], [3.652, 5.65, 3.344], [2.744, 7.011, 1.694], [2.09, 7.176, 9.902], [5.625, 3.704, 2.013], [2.549, 11.256, 9.209], [2.347, 11.722, 4.261], [10.476, 8.322, 11.871], [10.039, 10.698, 6.646], [5.419, 5.401, 9.417], [0.916, 3.387, 1.345], [8.476, 4.455, 10.549], [10.527, 7.559, 6.801], [3.254, 1.732, 1.968], [4.16, 10.026, 3.638], [4.416, 8.823, 10.78], [0.922, 0.491, 0.406], [1.9, 5.794, 11.829], [8.183, 5.931, 7.845], [1.589, 6.694, 6.943], [5.506, 10.698, 11.688], [8.803, 9.784, 2.048], [3.476, 8.153, 6.829], [3.866, 3.656, 9.62]]}}, "structure_relaxed_by_dft": {"cubic_cell_side_angstrom": 11.898, "positions_angstrom": {"H": [[9.511, 1.309, 0.094], [4.503, 2.403, 9.204], [5.474, 1.404, 2.713], [3.928, 2.201, 6.976], [0.832, 0.226, 10.832], [7.731, 9.066, 5.328], [8.314, 10.434, 8.271], [1.195, 6.909, 8.477], [8.392, 10.674, 0.87], [8.977, 9.969, 10.988], [7.919, 3.232, 9.914], [5.083, 10.731, 4.566], [7.303, 7.081, 8.034], [1.183, 2.961, 5.37], [7.704, 2.856, 2.734], [7.595, 4.018, 5.452], [8.076, 11.201, 5.37], [0.866, 3.252, 8.09], [11.601, 10.078, 9.139], [0.986, 1.417, 6.036], [6.681, 11.155, 10.95], [11.633, 5.453, 9.156], [9.565, 11.114, 3.855], [4.437, 1.565, 11.031], [1.617, 8.554, 4.104], [11.05, 9.155, 5.213], [7.555, 4.701, 7.36], [7.893, 1.737, 4.359], [4.929, 10.937, 6.95], [1.27, 5.55, 4.279], [5.495, 5.165, 6.844], [8.67, 2.274, 6.57]], "N": [[9.555, 9.2, 10.662], [9.61, 8.419, 1.447], [8.942, 11.66, 5.644], [2.416, 11.433, 6.072], [2.626, 3.182, 1.312], [10.521, 4.895, 4.442], [5.306, 4.945, 3.153], [0.545, 3.354, 3.056], [0.083, 6.817, 6.106], [3.015, 4.268, 4.268], [9.829, 3.941, 11.647], [4.944, 2.066, 2.152], [7.288, 9.321, 2.775], [9.317, 10.384, 8.15], [0.108, 2.018, 0.653], [9.761, 5.693, 1.662], [9.302, 6.414, 6.528], [7.662, 4.816, 4.828], [0.539, 11.655, 4.017], [10.485, 9.148, 6.062], [9.931, 10.646, 3.026], [2.345, 5.179, 6.913], [10.574, 7.785, 8.518], [8.77, 7.109, 3.86], [0.501, 4.84, 0.525], [11.384, 11.764, 6.643], [10.742, 6.754, 11.202], [9.063, 5.522, 9.294], [0.201, 11.029, 1.174], [3.243, 2.907, 6.749], [2.62, 1.426, 3.594], [5.057, 4.273, 0.544], [10.53, 1.942, 4.702], [7.63, 5.129, 11.867], [6.072, 7.25, 4.51], [9.877, 3.117, 2.142], [2.658, 0.552, 0.759], [11.497, 7.232, 3.231], [7.352, 3.501, 2.036], [5.13, 4.974, 5.905]], "Si": [[8.641, 4.376, 1.318], [10.285, 9.392, 9.138], [9.071, 5.754, 4.941], [7.452, 8.213, 4.145], [1.882, 2.989, 4.088], [3.507, 10.515, 7.132], [11.688, 0.775, 5.193], [5.956, 5.55, 11.672], [8.968, 1.479, 5.351], [5.728, 9.475, 1.898], [10.533, 6.38, 9.526], [4.867, 7.521, 0.812], [10.788, 3.352, 3.577], [4.244, 7.266, 8.963], [11.667, 10.63, 2.822], [10.319, 2.415, 0.646], [0.59, 9.409, 0.505], [11.841, 6.08, 4.494], [10.786, 5.367, 0.332], [9.89, 7.125, 2.555], [4.341, 7.699, 4.626], [2.268, 3.743, 7.942], [3.449, 4.039, 11.891], [3.752, 0.283, 11.287], [1.16, 0.144, 7.181], [6.104, 5.488, 4.566], [2.008, 9.358, 10.57], [0.846, 8.411, 2.793], [3.541, 4.368, 5.893], [3.674, 5.582, 3.318], [2.738, 6.997, 1.764], [2.105, 7.148, 9.898], [5.649, 3.67, 2.016], [2.539, 11.231, 9.228], [2.311, 11.699, 4.296], [10.471, 8.364, 11.85], [10.016, 10.709, 6.632], [5.458, 5.339, 9.385], [0.924, 3.38, 1.374], [8.476, 4.454, 10.527], [10.562, 7.578, 6.797], [3.268, 1.703, 1.975], [4.13, 9.992, 3.652], [4.339, 8.791, 10.776], [0.917, 0.49, 0.394], [1.909, 5.791, 11.87], [8.213, 5.926, 7.827], [1.616, 6.723, 6.91], [5.486, 10.634, 11.686], [8.785, 9.828, 2.018], [3.512, 8.152, 6.853], [3.822, 3.659, 9.65]]}}, "run_times": ["melt and quenches on learned NEPs in LAMMPS, and an anneal on PET-MAD-S 1.6, 6 runs (121 to 124 atoms): 3,113 to 4,303 s each on 4 vCPUs (Intel Xeon).", "r²SCAN+rVV10 relaxation in VASP, 6 runs (121 to 124 atoms): 606 to 2,524 s each on 16 vCPUs (AMD EPYC, Intel Xeon).", "r²SCAN response to a field in VASP, 3 runs (121 to 124 atoms): 1,373 to 1,638 s each on 16 vCPUs (AMD EPYC).", "r²SCAN response to a field in VASP (again, by damped steps, as the Born charges had missed their sum rule), 2 runs (124 atoms): 2,846 to 5,059 s each on 16 vCPUs (AMD EPYC).", "r²SCAN+rVV10 force constants in VASP, 3 runs (121 to 124 atoms): 572 to 1,311 s each on 16 vCPUs (AMD EPYC).", "r²SCAN+rVV10 elastic constants in VASP, 6 runs (121 to 124 atoms): 1,119 to 1,724 s each on 16 vCPUs (AMD EPYC, Intel Xeon).", "HSE06 levels in VASP, 4 runs (121 to 124 atoms): 99 to 614 s each on 16 vCPUs (AMD EPYC).", "r²SCAN optical spectrum in VASP, 4 runs (121 to 124 atoms): 357 to 937 s each on 16 vCPUs (AMD EPYC, Intel Xeon).", "r²SCAN response to a field in VASP, with no result: 61 s on 16 vCPUs (Intel Xeon)."]}